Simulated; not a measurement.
{"formula": "RbBa2BiO", "space_group": "P4/mmm", "property": "electric field gradients and quadrupole couplings", "method": {"name": "r²SCAN+rVV10", "program": "dft", "known_error": "In our tests on 74 crystals, 83 quadrupole couplings of various elements lay typically 10% from the measured ones, and within 25% four times in five, though small ones can be far off."}, "notes": ["The gradients are for atoms at rest. Vzz is the tensor's principal value of largest size. A coupling is the size of eQVzz/h, for the isotope's tabulated quadrupole moment Q (Stone, IAEA, INDC(NDS)-0833, 2021, and for Bi arXiv:2503.19488). The gradients are calculated with harder PAW data than usual, which can change the gradients at elements other than Bi by about a tenth.", "Spin–orbit coupling is left out, which can move the gradients at and beside Bi. In our tests it moved some heavy elements' by next to nothing, and Bi's in Bi₂Se₃ by over half.", "The remaining notes are on the crystal's structure and ground state.", "Without spin–orbit coupling, the gap in r²SCAN+rVV10 of a compound of Pb, Bi or Po can be far wider than the real one, as it is in PbTe and Bi₂Te₃.", "With spin–orbit coupling a gap in r²SCAN+rVV10 is usually too narrow, so it needn't be nearer the real one than the gap without."], "structure": {"cell": {"a": 5.43, "c": 5.446}, "sites": [["Rb", "1a", 0, 0, 0], ["Ba", "2e", 0, 0.5, 0.5], ["Bi", "1c", 0.5, 0.5, 0], ["O", "1b", 0, 0, 0.5]], "relaxed_in": "r²SCAN+rVV10", "starting_structure": "a calculated one from the Alexandria database"}, "values": {"sites": {"Rb": {"Vzz_1e21_V_per_m2": -10.1, "asymmetry": 0.0, "isotope": "87Rb", "quadrupole_coupling_size_MHz": 32.5, "highest_NQR_line_MHz": 16.3}, "Ba": {"Vzz_1e21_V_per_m2": -19.0, "asymmetry": 0.24, "isotope": "137Ba", "quadrupole_coupling_size_MHz": 108, "highest_NQR_line_MHz": 54.6}, "Bi": {"Vzz_1e21_V_per_m2": 20.0, "asymmetry": 0.0, "Vzz_axis": "along c", "isotope": "209Bi", "quadrupole_coupling_size_MHz": 204, "highest_NQR_line_MHz": 34.0}, "O": {"Vzz_1e21_V_per_m2": -0.82, "asymmetry": 0.0, "isotope": "17O", "quadrupole_coupling_size_MHz": 0.507, "highest_NQR_line_MHz": 0.152}}}, "ground_state": {"method": "r²SCAN+rVV10", "program": "dft", "energy_above_hull_meV_per_atom": 40, "magnetic_order": "none"}, "notes_on_the_results": {"notes": ["By Löwdin's projections, Bi's p orbital along the axis of Vzz holds 1.28 electrons, and the two across it 1.41 each on average. These counts move charge from anions to cations, so they compare only between sites with like neighbours, and to about 0.03 electron. In our tests an imbalance of under 0.2 electron followed the gradient poorly."]}, "run_times": {"this_property": ["r²SCAN+rVV10 single point with electric field gradients (5 atoms, 250 k-points, 800 eV cutoff): 13 s on 4 vCPUs (AMD EPYC).", "r²SCAN+rVV10 single point (5 atoms, 250 k-points): 5 s on 4 vCPUs (AMD EPYC).", "Together these used 72 vCPU-seconds."]}}